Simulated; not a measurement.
{"stack_from_the_bottom_up": "Ti-terminated C49 TiSi2(010) | about 7.5 O atoms per nm² | Si2-terminated C49 TiSi2(010)", "subject": "The electrical resistance and the adhesion of a join that holds foreign atoms, such as an etch, a precursor or the air leaves, as at the floor of a via in a chip's wiring.", "series": ["Conductors on both sides of about 7.5 O atoms per nm² (what changes is the conductor)", "O between two crystals of Ti-terminated C49 TiSi2(010) (what changes is its amount)", "About 7.5 foreign atoms per nm² between two crystals of Ti-terminated C49 TiSi2(010) (what changes is their element)"], "method": {"structure": "Plane-wave PAW r²SCAN in our DFT code, at 0 K, with a smooth cutoff centred on 540 eV and no spin–orbit coupling. The slab has 108 atoms and 63 Å², with vacuum beyond it and a dipole correction. Its crystals share one plane lattice, at which each bulk was relaxed along the normal. Each lead's outer planes keep that bulk's spacing, and the upper ones move as one block. The rest was relaxed with 12 k-points in the plane and 0.2 eV of Gaussian smearing, with spin. The candidate forms were ranked without spin, and only the lowest few were tried with it.", "search": "The learned potentials PET-MAD-XS and PET-MAD proposed forms, in 2,610 relaxations and short anneals. Those varied each crystal's translation and twin, the foreign atoms' places, those of a compound's unlike atoms, and the number of each lead's atoms at its face (by whole formula units), which come from or go to its bulk. The first, independent searches ended 0.13, 0.20, 0.26 and 0.29 J/m² over PET-MAD's lowest, and others went on from their forms, so a lower one may well exist. r²SCAN relaxed 14 forms, and the lowest that kept both leads' crystals whole is given, whose start PET-MAD had put 0.07 J/m² over its own. The faces, their orientation and the repeat were chosen, and the foreign atoms were kept at the join and from forming a gas's molecules, so their loss wasn't tried.", "resistance": "Landauer transmission at zero bias between two semi-infinite perfect crystals, from plane-wave PAW DFT in our DFT code, in r²SCAN, PBEsol and LAK (the meta-GGA of Lebeda, Aschebrock and Kümmel), all on one structure. The junction's potential comes from a slab of 288 atoms, with about 15 Å or more of each crystal, k-points that span 38 Å or more, a Gaussian smearing of 0.1 eV and no search for lower electronic states. Each crystal's potential comes from a bulk run of its own. The plane waves fade out smoothly around 540 eV in r²SCAN, 510 eV in PBEsol and 570 eV in LAK. The conductance per area, G, is averaged over the electrons' energies at 300 K, with the atoms at rest, and is summed over 74 inequivalent k-points in r²SCAN, on a fixed mesh of 12×12. With G₁ and G₂ the perfect crystals' ballistic conductances, the specific resistance is 1/G − (1/G₁ + 1/G₂)/2, a formula that takes the arriving electrons' directions to be randomised. 1 fΩ m² is 10⁻¹⁵ Ω m².", "adhesion": "The work of separation is the least that was found for a cut at the join, with the foreign atoms free to take any place on either face, so a fast crack may need more. The leads' atoms only relax after each such move, though that can rebuild a face. None comes from or goes to the bulk on parting, so the faces keep any vacancies of the join. The potentials relaxed 696 partings, and r²SCAN their best 6. Those came from two independent searches, whose works differed by 0.12 J/m² (8.9%). They tried other places for the foreign atoms only in cuts that ran among them or within about a plane of the nearest, though then from any depth, and only relaxed the other cuts. Each half keeps the stack's plane lattice, and was shaken and relaxed by r²SCAN, with no other search for reconstructions. The energies are single points with 28 k-points and 0.15 eV of smearing, extrapolated to none, each with a search for lower electronic states, which tries other magnetic orders in r²SCAN only. PBEsol and RPBE use r²SCAN's structures, scaled evenly to their own mean volume of the two leads."}, "checks_and_errors": {"resistance": "This method missed its lab check. On sharp joins of 27 pairs of elemental metals, the main method differed from the resistances measured in cold, mostly sputtered multilayers by a factor of 1.8 on average, with 16 too high, and several off by over threefold. A magnet counted by a quarter of the sum of its two spins' resistances. Without the 4 pairs that mix most in those samples the mean factor was 1.6. Where two pairs' measurements differ by over 75%, it ordered them rightly 83% of the time. Through a layer of h-BN it was many orders of magnitude under the one measurement, whose transferred sheet may not have been in clean contact. We found no usable measurement for a conducting liner, a residue or a compound's join. As a second code, SIESTA with TBtrans repeated 88 of our smaller junctions in PBEsol, on the same structures and by the same formula. Of those, 53 had a liner or residue, and 81 were drawn at random. It gave no result on 2 more. It hadn't finished 2 more. Our DFT code's whole resistance differed from SIESTA's by a median 1.9%, and by at most 17%.", "adhesion": "Works of adhesion missed our lab check, on 12 similar pairs, nearly all with Cu. Clean cells at 0 K differed from the measurements, most of which were made hot, by 99% of their size on average (10 too high).", "our_tests_of_these_stacks": "In 12 stacks, longer leads with refined k-points moved the resistance by under 4%, but by 9% through graphene. In eight, denser k-points moved the work by under 1%. The structure is far less sure. Nearly tied forms have differed twofold in resistance. In ten such joins a repeat of 1.6 to 2 times the area, with nearly the same amount, changed the resistance by a median 11% and by up to 33%. It changed the work by a median 11% and by up to 43%, except that the weakest join's doubled. Those changes include any misses of the searches. In 12 drawn at random, a search of twice the effort from another seed ended over 0.01 J/m² lower twice and higher twice, by up to 0.09 J/m² (about 4% of a typical work). ", "limits": "A join with foreign atoms is in the lowest form that was found with the conductors' faces free to rearrange, and not as a process would leave it. Leads of one conductor are aligned or twinned, so their clean join has no ordinary grain boundary and little or no resistance, whereas two conductors' has its own. The repeat is too small for wide islands. Semilocal functionals can make an oxide or a halide conduct too well."}, "layers_in_r²SCAN": {"lower TiSi2": {"crystal": "C49", "axes_of_its_indices_A": [3.5, 13.5, 3.6], "surface_cells": 5, "principal_strains_in_the_plane_percent": [0.0, 0.0], "strain_along_the_normal_percent": 0.0}, "O": {"atoms": {"O": 5}, "atoms_per_nm2": 8.0, "range_of_their_heights_A": 0.37}, "upper TiSi2": {"crystal": "C49", "axes_of_its_indices_A": [3.5, 13.5, 3.6], "surface_cells": 5, "principal_strains_in_the_plane_percent": [0.0, 0.0], "strain_along_the_normal_percent": 0.0, "least_angle_between_its_closest_rows_and_those_of_the_crystal_below_deg": 0}, "the_conductor's_atoms_at_the_join_beyond_two_perfect_faces": 3}, "resistance": {"by_method": {"r²SCAN": {"specific_resistance_fOhm_m2": 12.3, "conductance_per_fOhm_m2": 0.05902, "perfect_crystal's_ballistic_conductance_per_fOhm_m2": 0.215, "percent_of_channels_reflected": 72.5, "change_in_the_resistance_on_every_other_k_point_percent": -3.1}, "PBEsol": {"specific_resistance_fOhm_m2": 11.4, "conductance_per_fOhm_m2": 0.06287, "perfect_crystal's_ballistic_conductance_per_fOhm_m2": 0.223, "percent_of_channels_reflected": 71.8, "change_in_the_resistance_on_every_other_k_point_percent": -5.1}, "LAK": {"specific_resistance_fOhm_m2": 12.3, "conductance_per_fOhm_m2": 0.05873, "perfect_crystal's_ballistic_conductance_per_fOhm_m2": 0.212, "percent_of_channels_reflected": 72.3, "change_in_the_resistance_on_every_other_k_point_percent": -3.2}}, "range_across_methods_as_percent_of_their_mean": 7.5, "what_it_adds_to_a_via_of_10_by_10_nm_in_r²SCAN_ohm": 123}, "adhesion": {"the weakest cut": {"work_of_separation_J_m2": {"r²SCAN": 1.38, "PBEsol": 1.53, "RPBE": 0.87}, "O_atoms_on_each_half": {"lower": 0, "upper": 5}, "outer_layers_of_each_relaxed_half_ending_at_its_face": {"lower": "5 Si + 5 Ti (over 0.8 Å) / 4 Si", "upper": "10 Si / 6 Ti + 5 O + 2 Si (over 1.5 Å) / 1 Si"}, "work_functions_of_the_parted_faces_in_r²SCAN_eV": {"lower half": 4.71, "upper half": 4.99}}}, "other_low_forms": [{"r²SCAN_energy_over_the_given_form_J_m2": 0.004, "the_conductor's_atoms_at_the_join_beyond_two_perfect_faces": 6, "r²SCAN_specific_resistance_fOhm_m2": 13.0}, {"r²SCAN_energy_over_the_given_form_J_m2": 0.019, "r²SCAN_specific_resistance_fOhm_m2": 13.5, "doubts": ["Some of these results are doubtful; see the notes after them."], "notes_on_the_results": {"doubts": ["In r²SCAN: a crystal's potential in the slab strays from its bulk's by over 0.15 eV somewhere, so the slab may be too short."]}}], "with_copper_for_comparison": {"Cu(111) | about 7.5 O atoms per nm² | Cu(111)": {"specific_resistance_fOhm_m2": {"r²SCAN": 1.27, "PBEsol": 1.19, "LAK": 1.32}, "work_of_separation_J_m2": {"r²SCAN": 1.55, "PBEsol": 1.49, "RPBE": 0.67}}}, "bonds_and_charges_in_r²SCAN": {"O": {"its_atoms": {"O": {"atoms": 5, "mean_bader_charge_e": -1.45, "mean_hirshfeld_moment_muB": 0.0}}, "their_neighbours": {"O-O": {"shortest_A": 2.48}, "O-Si": {"shortest_A": 1.67, "within_2.12_A": {"for_each_atom": 0.8, "mean_A": 1.71}}, "O-Ti": {"shortest_A": 1.89, "within_2.53_A": {"for_each_atom": 2.4, "mean_A": 2.05}}}, "the_leads'_atoms_that_it_touches_beyond_that_range": {"Ti": {"atoms": 6, "mean_bader_charge_e": 1.58, "mean_hirshfeld_moment_muB": 0.0}, "Si": {"atoms": 2, "mean_bader_charge_e": 1.27, "mean_hirshfeld_moment_muB": 0.0}}}, "the leads' deeper relaxed planes": {"lower TiSi2": {"Si": {"atoms": 15, "mean_bader_charge_e": -0.53, "mean_hirshfeld_moment_muB": 0.0}, "Ti": {"atoms": 5, "mean_bader_charge_e": 1.25, "mean_hirshfeld_moment_muB": 0.02}}, "upper TiSi2": {"Ti": {"atoms": 10, "mean_bader_charge_e": 1.25, "mean_hirshfeld_moment_muB": 0.0}, "Si": {"atoms": 10, "mean_bader_charge_e": -0.79, "mean_hirshfeld_moment_muB": 0.0}}}, "net_bader_charge_e_per_nm2": {"O": -11.5}}, "notes": ["From the bottom up, the repeat's layers of atoms around the O are 5 Ti / 5 Si / 5 Si + 1 Ti (over 0.6 Å) / 5 O + 5 Ti + 2 Si (over 1.2 Å) / 10 Si, with 0.7, 1.6, 1.9 and 2.5 Å between their mean heights. The plane there that the fewest bonds between the leads' atoms cross has 28% as many as in the lower crystal, counting a bond as fading from 2.66 to 2.97 Å.", "On parting, 1 Ti of the leads moved by over 1 Å (up to 2.0), and the work includes whatever that rebuilding gains.", "In r²SCAN, PBEsol and LAK: a crystal's potential in the slab strays from its bulk's by over 0.15 eV somewhere, so the slab may be too short.", "r²SCAN found moments of up to 1.2 μB in the stack and 1.2 μB in the lower half, counting the slab's far faces.", "PBEsol found moments of up to 0.3 μB in the stack and 0.3 μB in the lower half, counting the slab's far faces.", "RPBE found moments of up to 0.9 μB in the stack and 0.9 μB in the lower half, counting the slab's far faces."], "structure": {"about": "The relaxed slab. Its first 20 atoms and its next 20 are perfect crystal, which the lower and the upper lead continue.", "cell_A": [[7.9037, 0.0, 0.0], [0.0685, 7.9546, 0.0], [0.0, 0.0, 37.0]], "atoms_A": [["Ti", 0.838, 5.568, 9.289], ["Ti", 2.378, 0.795, 9.289], ["Ti", 3.986, 3.977, 9.289], ["Ti", 5.594, 7.159, 9.289], ["Ti", 7.134, 2.386, 9.289], ["Si", 3.216, 6.364, 8.683], ["Si", 4.756, 1.591, 8.683], ["Si", 6.364, 4.773, 8.683], ["Si", 0.0, 0.0, 8.683], ["Si", 1.608, 3.182, 8.683], ["Si", 2.412, 4.773, 7.106], ["Si", 3.952, 0.0, 7.106], ["Si", 5.56, 3.182, 7.106], ["Si", 7.168, 6.364, 7.106], ["Si", 0.804, 1.591, 7.106], ["Ti", 4.79, 5.568, 6.5], ["Ti", 6.33, 0.795, 6.5], ["Ti", 0.034, 3.977, 6.5], ["Ti", 1.642, 7.159, 6.5], ["Ti", 3.182, 2.386, 6.5], ["Si", 6.906, 5.186, 26.828], ["Si", 0.542, 0.414, 26.828], ["Si", 2.15, 3.595, 26.828], ["Si", 3.758, 6.777, 26.828], ["Si", 5.298, 2.004, 26.828], ["Si", 7.676, 2.8, 26.836], ["Si", 1.38, 5.982, 26.836], ["Si", 2.92, 1.209, 26.836], ["Si", 4.528, 4.391, 26.836], ["Si", 6.136, 7.573, 26.836], ["Ti", 0.576, 4.391, 28.816], ["Ti", 2.184, 7.573, 28.816], ["Ti", 3.724, 2.8, 28.816], ["Ti", 5.332, 5.982, 28.816], ["Ti", 6.872, 1.209, 28.816], ["Si", 6.102, 3.595, 29.422], ["Si", 7.71, 6.777, 29.422], ["Si", 1.346, 2.004, 29.422], ["Si", 2.954, 5.186, 29.422], ["Si", 4.494, 0.414, 29.422], ["Ti", 1.357, 6.215, 17.994], ["Ti", 4.027, 7.699, 15.96], ["Ti", 4.811, 4.28, 18.037], ["Ti", 6.263, 7.369, 18.066], ["Ti", 7.657, 2.797, 18.053], ["Si", 3.226, 2.327, 15.53], ["Si", 6.2, 0.904, 15.34], ["Si", 6.535, 5.431, 15.983], ["Si", 0.67, 1.421, 15.391], ["Si", 2.45, 4.905, 15.363], ["Si", 0.811, 5.583, 13.854], ["Si", 2.375, 0.618, 14.02], ["Si", 4.168, 3.982, 14.1], ["Si", 5.578, 7.136, 13.947], ["Si", 7.076, 2.573, 13.967], ["Ti", 3.238, 6.294, 13.273], ["Ti", 4.714, 1.596, 13.272], ["Ti", 6.4, 4.876, 13.297], ["Ti", 7.875, 0.027, 13.203], ["Ti", 1.618, 3.124, 13.304], ["Si", 2.411, 4.765, 11.316], ["Si", 3.951, 0.005, 11.315], ["Si", 5.559, 3.188, 11.316], ["Si", 7.176, 6.375, 11.279], ["Si", 0.8, 1.588, 11.302], ["Si", 1.648, 7.154, 11.278], ["Si", 3.174, 2.389, 11.291], ["Si", 4.802, 5.569, 11.282], ["Si", 6.328, 0.807, 11.272], ["Si", 0.04, 3.978, 11.297], ["Si", 0.57, 4.419, 20.008], ["Si", 2.147, 7.608, 20.111], ["Si", 3.726, 2.799, 20.023], ["Si", 5.36, 5.95, 20.057], ["Si", 6.879, 1.175, 20.026], ["Si", 1.326, 2.036, 20.111], ["Si", 2.988, 5.22, 19.979], ["Si", 4.475, 0.378, 19.996], ["Si", 6.125, 3.562, 20.111], ["Si", 7.727, 6.784, 20.104], ["Ti", 2.156, 3.621, 22.026], ["Ti", 3.759, 6.78, 22.062], ["Ti", 5.291, 1.98, 22.037], ["Ti", 6.915, 5.177, 22.089], ["Ti", 0.544, 0.413, 22.099], ["Si", 7.678, 2.798, 22.651], ["Si", 1.388, 5.984, 22.657], ["Si", 2.92, 1.214, 22.659], ["Si", 4.53, 4.384, 22.648], ["Si", 6.134, 7.568, 22.649], ["Si", 0.578, 4.39, 24.235], ["Si", 2.186, 7.573, 24.242], ["Si", 3.725, 2.802, 24.236], ["Si", 5.333, 5.98, 24.233], ["Si", 6.87, 1.208, 24.236], ["Ti", 6.101, 3.592, 24.833], ["Ti", 7.711, 6.776, 24.838], ["Ti", 1.348, 2.007, 24.834], ["Ti", 2.956, 5.186, 24.832], ["Ti", 4.493, 0.414, 24.833], ["O", 5.13, 6.067, 16.86], ["O", 6.623, 4.096, 16.981], ["O", 2.667, 7.358, 17.227], ["O", 7.621, 6.43, 16.878], ["Si", 2.28, 3.869, 17.501], ["Si", 5.183, 1.635, 17.512], ["Ti", 2.644, 1.302, 18.007], ["O", 0.722, 1.327, 17.056]]}, "run_times": ["r²SCAN relaxation of a bulk crystal, in our DFT code (6 atoms): 40 s on 16 vCPUs (Intel Xeon 6975P-C).", "r²SCAN relaxation of the bulk crystals on their common plane lattice, in our DFT code (6 atoms): 78 s on 16 vCPUs (Intel Xeon).", "search for the stack's forms with the learned potentials PET-MAD-XS and PET-MAD, 10 runs (102 to 111 atoms): 1,178 to 5,437 s each on 16 vCPUs (AMD EPYC, Intel Xeon).", "r²SCAN relaxation of the stack, in our DFT code, 14 runs (102 to 111 atoms): 192 to 1,371 s each on 16 vCPUs (AMD EPYC, Intel Xeon).", "r²SCAN single point of a strained bulk crystal, in our DFT code (6 atoms): 225 s on 16 vCPUs (Intel Xeon).", "r²SCAN single point, in our DFT code, 6 runs (108 to 111 atoms): 47 to 76 s each on one H100.", "r²SCAN relaxation of the stack, in our DFT code, 3 runs (108 to 111 atoms): 24 to 29 s each on one H100.", "search for the weakest cut with the learned potentials PET-MAD-XS and PET-MAD, 2 runs (108 atoms): 252 to 296 s each on 16 vCPUs (AMD EPYC).", "r²SCAN relaxation of one of the parted halves, in our DFT code, 13 runs (42 to 66 atoms): 65 to 239 s each on 16 vCPUs (AMD EPYC, Intel Xeon).", "r²SCAN single point, in our DFT code, 3 runs (44 to 64 atoms): 596 to 1,172 s each on 16 vCPUs (Intel Xeon).", "PBEsol relaxation of a bulk crystal, in our DFT code (6 atoms): 30 s on 16 vCPUs (AMD EPYC).", "PBEsol single point, in our DFT code, 2 runs (44 to 64 atoms): 219 to 248 s each on 16 vCPUs (AMD EPYC, Intel Xeon).", "RPBE relaxation of a bulk crystal, in our DFT code (6 atoms): 50 s on 16 vCPUs (Intel Xeon).", "RPBE single point, in our DFT code, 2 runs (44 to 64 atoms): 213 to 329 s each on 16 vCPUs (AMD EPYC, Intel Xeon).", "PBEsol single point, in our DFT code (108 atoms): 243 s on 32 vCPUs (AMD EPYC).", "RPBE single point, in our DFT code (108 atoms): 723 s on 32 vCPUs (Intel Xeon).", "r²SCAN transmission in our DFT code, 3 runs (288 to 291 atoms): 129 to 146 s each on one H100.", "PBEsol transmission in our DFT code (288 atoms): 117 s on one H100.", "LAK transmission in our DFT code (288 atoms): 135 s on one H100.", "r²SCAN transmission in our DFT code (288 atoms): 20,892 s on 32 vCPUs (AMD EPYC)."]}